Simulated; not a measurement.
{"formula": "Rb2NaPu3O12", "space_group": "R-3m", "property": "Bader charges", "method": {"name": "r²SCAN+U (U = 1 eV on Pu), with Bader's analysis of the density", "program": "our DFT code", "known_error": "In our tests on over 100 crystals, our DFT code's and VASP's mean charges of an element differed by 0.01 e in the median, and by about 0.3 e at most, in perchlorates, where our DFT code's match a calculation with all the electrons."}, "notes": ["Sites are numbered by element in the order of the structure's list, and are given only where an element's atoms differ by 0.05 e or more.", "A Bader charge is not an oxidation state: in a salt it's usually smaller, and in an alloy it also counts how the atoms share the space.", "Our own script averages the atoms' charges, and gives any maximum of the density on a bond between two like atoms of a non-metal or metalloid to those atoms.", "The values leave out spin–orbit coupling.", "The remaining notes are on the crystal's structure and ground state.", "With spin–orbit coupling a gap in r²SCAN+U is usually too narrow, so it needn't be nearer the real one than the gap without.", "r²SCAN+U can choose the wrong magnetic order, or give one to a crystal that really has none."], "caution": "The crystal's structure or ground state is in some doubt; see the notes after the results.", "values": {"mean_charges_e": {"Rb": 0.93, "Na": 0.9, "Pu": 2.81, "O": -0.93}, "charges_of_unlike_sites_e": {"O1": -1.0, "O2": -0.86}, "mean_basin_volumes_Å3": {"Rb": 31.1, "Na": 8.2, "Pu": 13.2, "O": 16.9}}, "structure": {"cell": {"a": 7.979, "c": 17.28}, "sites": [["Rb", "6c", 0, 0, 0.3823], ["Na", "3a", 0, 0, 0], ["Pu", "9d", 0.5, 0, 0.5], ["O", "18h", 0.1283, 0.8717, 0.1778], ["O", "18h", 0.1515, 0.8485, 0.9367]], "relaxed_in": "r²SCAN+U (U = 1 eV on Pu)", "starting_structure": "a calculated one from the Alexandria database"}, "ground_state": {"method": "r²SCAN+U", "program": "our DFT code", "energy_above_hull_meV_per_atom": 77, "magnetic_order": "ferrimagnetic", "kind_of_order_is_decided_in_this_method": false}, "notes_on_the_results": {"notes": ["The remaining notes are on the crystal's structure and ground state.", "The ground state's moments on plutonium are the spins alone, without the orbital moments that spin–orbit coupling brings. The real moments on plutonium, and their order, may be quite different, or they may vanish.", "The magnetic order is undecided, since the lowest states are too close to rank with confidence."]}, "run_times": {"this_property": ["Our DFT code, r²SCAN+U single point with Bader charges (18 atoms, 196 k-points, spin-polarised): 38 s on 16 vCPUs (AMD EPYC)."]}}